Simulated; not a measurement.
{"formula": "ZnGa5Al4", "space_group": "C2/m", "property": "optical response and colour of a metal", "method": {"name": "r²SCAN", "program": "dft", "known_error": "In our tests on 21 metals, its reflectance near 633 nm missed the measured one by 4 percentage points in the median, but by 19 to 28 in copper, TiN and AuAl₂, and in an earlier test by 38 in VN."}, "notes": ["The spectrum is that of independent particles, without local fields or spin–orbit coupling. The free electrons' damping isn't calculated, but taken as 0.1 eV. The transitions between bands are smeared by 0.1 eV, and their lifetimes, which would smooth peaks and dips, are left out.", "A reflectance is a flat surface's at normal incidence, and the colour is that of its mirror reflection in daylight. They and ε are means over polarisations. The film is free-standing and has that mean ε, and the sunlight is AM1.5G. The sphere is far smaller than the wavelength, and a value for a range is a mean over photon energy. The dip is the lowest clear local minimum from 390 to 750 nm, and its place is only rough.", "The lowest plasmon is taken as the first energy at which ε₁ rises through zero with an ε₂ under 2, or under 5 if that zero is sharp. The strongest peak of energy loss can lie far higher. Over 8 eV ε₁ often grazes zero, so the plasmon can be many eV wide, and another zero could have counted. Its energy hasn't been tested against measurement."], "structure": {"cell": {"a": 13.961, "b": 3.899, "c": 7.718, "beta": 122.05}, "sites": [["Zn", "2a", 0, 0, 0], ["Ga", "2c", 0, 0, 0.5], ["Ga", "4i", 0.3264, 0, 0.3586], ["Ga", "4i", 0.3292, 0, 0.8092], ["Al", "4i", 0.1643, 0, 0.915], ["Al", "4i", 0.4975, 0, 0.7491]], "relaxed_in": "r²SCAN", "starting_structure": "a calculated one from the Alexandria database"}, "values": {"unscreened_plasma_energy_of_free_electrons_eV": 8.46, "least_unscreened_plasma_energy_over_polarisations_eV": 7.44, "polarisation_of_plasmon_and_onset": "in the direction in which the crystal conducts best", "lowest_plasmon_eV": 14.13, "interband_onset_eV": null, "reflectance_percent": {"450 nm": 86, "550 nm": 83, "633 nm": 81, "650 nm": 81}, "permittivity_at_633_nm": {"ε1": -37, "ε2": 36}, "dip_in_reflectance": {"wavelength_nm": 700, "reflectance_percent": 80}, "interband_ε2": {"0.5 eV": 162, "0.75 eV": 95, "1 eV": 65, "1.25 eV": 53, "1.5 eV": 44, "2 eV": 34, "3 eV": 11, "5 eV": 2.0}, "plasmonic_quality_−ε1/ε2_at_633_nm": 1.0, "colour_CIELAB": {"L*": 93, "a*": 0, "b*": -2, "C*": 2}, "sunlight_absorbed_by_an_opaque_piece_percent": 16, "daylight_through_a_10_nm_film_percent": 8, "width_of_hyperbolic_range_eV": 0.0, "absorption_of_a_small_sphere_in_water_um2_per_um3": {"400 to 700 nm": 4.3, "700 to 1350 nm": 1.6}, "mean_interband_ε2_from_800_to_2500_nm": 76}, "ground_state": {"method": "r²SCAN", "program": "dft", "energy_above_hull_meV_per_atom": 111, "magnetic_order": "none"}, "notes_on_the_results": {"notes": ["The free electrons' plasma energy is 8.46 eV (9.0 at 48° from a, 8.8 along b and 7.4 at 16° from c). The plasmon is given for light polarised in the direction in which the crystal conducts best. With the transitions between bands, the lowest plasmon lies at 14.13 eV, where that polarisation's ε₁ rises through zero and ε₂, with the free electrons' part, is 0.11.", "For light polarised in the direction in which the crystal conducts best, the ε₂ of the transitions between bands is already over 1 at 0.3 eV, the lowest energy that is looked at, so no onset is given. A clear window, in which it stays under 1 just above the plasmon, is looked for only where the plasmon lies under 5 eV.", "At 633 nm, by axis, ε is −47 + 28i at 46° from a, −40 + 39i along b and −23 + 42i at 14° from c. Depending on the polarisation, the reflectance runs from 75 to 87%, a contrast of 12 points.", "The absorption of a small sphere of it in water has no strong, clear peak between 0.5 and 5 eV, but rises to 38 μm² per μm³ by 5 eV. The sphere's plasmon needs ε₁ near −3.5 and a small ε₂.", "The remaining notes are on the crystal's structure and ground state.", "The crystal's relaxation began in space group P-1 with 10 atoms in the primitive cell, and ended within 0.03 Å of the higher symmetry of space group C2/m."]}, "run_times": {"this_property": ["r²SCAN single point with independent-particle optics (10 atoms, 324 k-points, 100 bands, k·p interpolation between the k-points): 45 s on 16 vCPUs (AMD EPYC)."]}}